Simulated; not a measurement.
{"formula": "Ba2CuAu3Bi4", "space_group": "P-4m2", "property": "optical response and colour of a metal", "method": {"name": "r²SCAN+rVV10", "program": "dft", "known_error": "In our tests on 21 metals, its reflectance near 633 nm missed the measured one by 4 percentage points in the median, but by 19 to 28 in copper, TiN and AuAl₂, and in an earlier test by 38 in VN."}, "notes": ["The spectrum is that of independent particles, without local fields or spin–orbit coupling. The free electrons' damping isn't calculated, but taken as 0.1 eV. The transitions between bands are smeared by 0.1 eV, and their lifetimes, which would smooth peaks and dips, are left out.", "A reflectance is a flat surface's at normal incidence, and the colour is that of its mirror reflection in daylight. They and ε are means over polarisations. The film is free-standing and has that mean ε, and the sunlight is AM1.5G. The sphere is far smaller than the wavelength, and a value for a range is a mean over photon energy.", "r²SCAN+rVV10 puts the filled d bands of Au too high, so any transitions from them begin too low, in a true metal by some tenths of an eV.", "The lowest plasmon is taken as the first energy at which ε₁ rises through zero with an ε₂ under 2, or under 5 if that zero is sharp. The strongest peak of energy loss can lie far higher. Over 8 eV ε₁ often grazes zero, so the plasmon can be many eV wide, and another zero could have counted. Its energy hasn't been tested against measurement."], "values": {"unscreened_plasma_energy_of_free_electrons_eV": 3.97, "least_unscreened_plasma_energy_over_polarisations_eV": 1.98, "polarisation_of_plasmon_and_onset": "across c", "lowest_plasmon_eV": 10.83, "interband_onset_eV": null, "reflectance_percent": {"450 nm": 50, "550 nm": 50, "633 nm": 49, "650 nm": 50}, "permittivity_at_633_nm": {"ε1": 2.7, "ε2": 18}, "interband_ε2": {"0.5 eV": 19, "0.75 eV": 21, "1 eV": 17, "1.25 eV": 17, "1.5 eV": 19, "2 eV": 18, "3 eV": 12, "5 eV": 6.9}, "colour_CIELAB": {"L*": 76, "a*": 1, "b*": -1, "C*": 1}, "sunlight_absorbed_by_an_opaque_piece_percent": 47, "daylight_through_a_10_nm_film_percent": 26, "width_of_hyperbolic_range_eV": 0.0, "absorption_of_a_small_sphere_in_water_um2_per_um3": {"400 to 700 nm": 16, "700 to 1350 nm": 6.4}, "mean_interband_ε2_from_800_to_2500_nm": 19}, "structure": {"cell": {"a": 4.915, "c": 11.524}, "sites": [["Ba", "2g", 0, 0.5, 0.2365], ["Cu", "1a", 0, 0, 0], ["Au", "1b", 0.5, 0.5, 0], ["Au", "2g", 0, 0.5, 0.6384], ["Bi", "1c", 0.5, 0.5, 0.5], ["Bi", "1d", 0, 0, 0.5], ["Bi", "2g", 0, 0.5, 0.8789]], "relaxed_in": "r²SCAN+rVV10", "starting_structure": "a calculated one from the Alexandria database"}, "ground_state": {"method": "r²SCAN+rVV10", "program": "dft", "energy_above_hull_meV_per_atom": 54, "magnetic_order": "none"}, "notes_on_the_results": {"notes": ["The free electrons' plasma energy is 3.97 eV (4.7 across c and 2.0 along c). The plasmon is given for light polarised across c, where the crystal conducts best. That polarisation's ε₁ first rises through zero at 1.36 eV, but with an ε₂ of 16 that is too damped to count as a plasmon. The lowest zero that is sharp, or has little loss, is the plasmon at 10.83 eV.", "For light polarised across c, the ε₂ of the transitions between bands is already over 1 at 0.3 eV, the lowest energy that is looked at, so no onset is given. A clear window, in which it stays under 1 just above the plasmon, is looked for only where the plasmon lies under 5 eV.", "At 633 nm, depending on the polarisation, it reflects 47% across c and 54% along c, a contrast of 6 points by the unrounded values.", "The absorption of a small sphere of it in water has no strong, clear peak between 0.5 and 5 eV, but rises to 76 μm² per μm³ by 5 eV. The sphere's plasmon needs ε₁ near −3.5 and a small ε₂.", "From 0.51 eV to 1.36 eV, ε₁ is negative for one polarisation and positive for another, and that is the widest of several such stretches. But to count as hyperbolic it has to be larger in size than ε₂ in both, and no such range is 0.05 eV wide. Within that stretch it comes nearest at 0.65 eV, where ε is −33 + 35i across c and 12 + 13i along c."]}, "run_times": {"this_property": ["r²SCAN+rVV10 single point with independent-particle optics (10 atoms, 256 k-points, 128-point k-mesh for the optics, 166 bands, k·p interpolation between the k-points): 2.4 min on 4 vCPUs (AMD EPYC)."]}}